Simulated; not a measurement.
{"formula": "ErAgSi", "space_group": "P-62m", "property": "electric field gradients and quadrupole couplings", "method": {"name": "r²SCAN", "program": "our DFT code", "known_error": "In our tests on 74 crystals, 83 quadrupole couplings of various elements lay typically 10% from the measured ones, and within 25% four times in five, though small ones can be far off."}, "notes": ["The gradients are for atoms at rest. Vzz is the tensor's principal value of largest size. A site's number counts its element's sites in the structure's order.", "In our tests on five metals of lanthanides with 4f in the core, each relaxed in both codes, our DFT code's and VASP's gradients at atoms other than the lanthanide and Pt differed by up to a quarter, and small ones and their asymmetries by more.", "The remaining notes are on the crystal's structure and ground state.", "Er is calculated as trivalent, with its 4f electrons held in the core, so their moment and levels are left out. Its PAW file is pslibrary's, regenerated with an added f projector that was set by agreement with VASP."], "caution": "Some of these results are doubtful; see the notes after them.", "structure": {"cell": {"a": 6.975, "c": 4.144}, "sites": [["Er", "3f", 0.4179, 0, 0], ["Ag", "3g", 0.7489, 0, 0.5], ["Si", "1a", 0, 0, 0], ["Si", "2d", "1/3", "2/3", 0.5]], "relaxed_in": "r²SCAN", "starting_structure": "a calculated one from the Materials Project"}, "values": {"sites": {"Er": {"Vzz_1e21_V_per_m2": null}, "Ag": {"Vzz_1e21_V_per_m2": -1.73, "asymmetry": 0.06, "Vzz_axis": "at right angles to c"}, "Si1": {"Vzz_1e21_V_per_m2": 1.81, "asymmetry": 0.0}, "Si2": {"Vzz_1e21_V_per_m2": -2.67, "asymmetry": 0.0}}}, "ground_state": {"method": "r²SCAN", "program": "our DFT code", "energy_above_hull_meV_per_atom": 0, "magnetic_order_without_4f_moments": "none"}, "notes_on_the_results": {"notes": ["In 10²¹ V/m², Vzz comes out as +7.17 (asymmetry 0.60) at Er. That isn't given as a value, since the 4f electrons are frozen as a round shell, which leaves out their own gradient.", "Among the atoms of Ag, Vzz lies along 3 different directions.", "By Löwdin's projections, Ag's d orbitals hold 9.72 electrons, and dxy + dx²−y² − (dxz + dyz)/2 − dz² is 0.00, with z along the axis of Vzz. These counts move charge from anions to cations, so they compare only between sites with like neighbours, and to about 0.03 electron. A positive imbalance makes Vzz more positive, but uneven p orbitals, which aren't counted, often outweigh it.", "At Si1 and Si2, a coarser mesh of k-points may change the gradient by up to a quarter, or by 0.04 × 10²¹ V/m² where it is small.", "The remaining notes are on the crystal's structure and ground state.", "Learned potentials relaxed some other structures of this formula and put them higher, and DFT didn't calculate them, so one may still be lower."]}, "run_times": {"this_property": ["Our DFT code, r²SCAN single point with electric field gradients (9 atoms, 2,880 k-points): 17 s on 16 vCPUs (AMD EPYC).", "Our DFT code, r²SCAN single point with electric field gradients (9 atoms, 1,215 k-points): 23 s on 4 vCPUs (AMD EPYC).", "Our DFT code, r²SCAN single point (9 atoms, 588 k-points): 21 s on 4 vCPUs (AMD EPYC).", "Together these used 7.5 vCPU-minutes."]}}